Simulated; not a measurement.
{"formula": "FeC6O4Cl2·3H2O", "space_group": "C2/c", "property": "dielectric response", "method": {"name": "r²SCAN+U+rVV10 (U = 2.5 eV on Fe) finite displacements for the vibrations and the Born charges, by forces and Berry phases, and HSE06 perturbation theory for the electronic permittivity, at 0 K, in its magnetic order", "program": "dft", "known_error": "In our tests of this method on magnetic insulators in which HSE06 gave a value, most of them with a U, the electronic permittivity was typically 5% from the measured one (12 crystals, whose mean errors reached 10%), and the static one typically 7% (15, many measured at room temperature, whose mean errors reached 21%), but no tested crystal was molecular or hydrogen-bonded or was made of layers or chains."}, "notes": ["Perturbation theory here doesn't take r²SCAN with spin, so the electronic permittivity is HSE06's, on the same structure.", "Harmonic stretches of bonds to H lie several per cent above the real ones.", "Any group that turns in the real crystal, and would add to the static permittivity, is held here in one orientation.", "The indices and the reflectance, at normal incidence, hold well below the gap and above the vibrations, and the polarisability is by Clausius and Mossotti's relation. A single permittivity is a mean over directions, and the single index and the reflectance follow from the mean electronic permittivity. The principal indices are listed lowest first, and the birefringence is their spread.", "Tensors have x along a and y in the plane of a and b, and a Born tensor is that of the atom at its site's listed position, with a row for each direction of the field. An element's sites are numbered in the structure's order.", "The listed frequencies are harmonic, at Γ and transverse, with each degenerate set given once. Stability away from Γ wasn't calculated.", "The remaining notes are on the crystal's structure and ground state.", "In our tests on oxides, the gap in r²SCAN with a U missed measured ones by 0.5 eV on average, and was about as often too wide as too narrow.", "r²SCAN+U+rVV10 can choose the wrong magnetic order, or give one to a crystal that really has none."], "caution": "Some of these results are doubtful; see the notes after them.", "values": {"static_permittivity": 7.32, "electronic_permittivity": 3.83, "ionic_permittivity": 3.5, "refractive_index": 1.96, "principal_refractive_indices": [1.64, 1.762, 2.386], "birefringence": 0.746, "reflectance_below_the_gap": 0.105, "electronic_polarisability_Å3_per_formula_unit": 26.7, "static_permittivity_tensor": [[5.34, 0, 3.22], [0, 4.77, 0], [3.22, 0, 11.9]], "electronic_permittivity_tensor": [[2.98, 0, 0.89], [0, 3.1, 0], [0.89, 0, 5.4]], "born_charges_e": [{"site": "Fe", "mean": 2.6, "tensor": [[1.87, 0, 0.56], [0, 2.06, 0], [0.1, 0, 3.86]]}, {"site": "H1", "mean": 0.68, "tensor": [[0.82, 0.36, 0.41], [0.25, 0.35, 0.28], [0.52, 0.4, 0.86]]}, {"site": "H2", "mean": 0.51, "tensor": [[0.57, 0.23, -0.15], [0.19, 0.59, 0.09], [-0.46, -0.23, 0.37]]}, {"site": "H3", "mean": 0.72, "tensor": [[0.47, -0.34, 0.04], [-0.38, 0.99, 0.23], [0.08, 0.12, 0.7]]}, {"site": "C1", "mean": -0.44, "tensor": [[0.17, -0.84, -0.34], [-0.76, 0.22, -0.38], [-0.47, -0.99, -1.71]]}, {"site": "C2", "mean": 1.25, "tensor": [[0.8, 0.28, 0.7], [0.22, 0.51, 0.33], [1.14, 0.65, 2.44]]}, {"site": "C3", "mean": 1.2, "tensor": [[0.5, 0.53, 0.61], [0.03, 0.46, 0.32], [0.29, 1.77, 2.66]]}, {"site": "O1", "mean": -1.31, "tensor": [[-1.3, 0, -0.39], [0, -1.16, 0], [-0.35, 0, -1.46]]}, {"site": "O2", "mean": -1.25, "tensor": [[-1.26, -0.29, -0.72], [-0.04, -0.46, -0.08], [-1.36, -0.53, -2.04]]}, {"site": "O3", "mean": -1.6, "tensor": [[-0.8, -0.14, -0.65], [0.28, -1.04, -0.13], [0.09, -1.57, -2.95]]}, {"site": "O4", "mean": -1.32, "tensor": [[-0.95, -0.21, 0.02], [-0.08, -1.58, -0.21], [0.42, -0.18, -1.44]]}, {"site": "Cl", "mean": -0.38, "tensor": [[-0.6, -0.32, -0.01], [-0.38, -0.48, -0.14], [-0.12, -0.1, -0.06]]}], "infrared_active_frequencies_cm-1": [52, 62, 84, 104, 109, 130, 137, 151, 153, 158, 164, 180, 181, 197, 200, 220, 249, 260, 265, 287, 313, 343, 366, 369, 413, 423, 492, 493, 532, 578, 584, 587, 599, 601, 621, 637, 713, 756, 768, 769, 802, 836, 860, 861, 1022, 1022, 1316, 1317, 1365, 1369, 1507, 1536, 1552, 1578, 1628, 1632, 1656, 3393, 3398, 3490, 3510, 3657, 3662], "permittivity_that_each_adds": [0.04, 0.05, 0.98, 0.01, 0.14, 0.0, 0.41, 0.03, 0.0, 0.09, 0.04, 0.06, 0.0, 0.0, 0.08, 0.14, 0.08, 0.07, 0.0, 0.19, 0.06, 0.04, 0.12, 0.01, 0.14, 0.02, 0.0, 0.0, 0.02, 0.01, 0.02, 0.0, 0.04, 0.01, 0.0, 0.03, 0.08, 0.07, 0.01, 0.0, 0.09, 0.0, 0.01, 0.01, 0.0, 0.0, 0.0, 0.0, 0.02, 0.0, 0.09, 0.08, 0.01, 0.0, 0.0, 0.0, 0.0, 0.02, 0.0, 0.02, 0.0, 0.01, 0.0], "other_optical_frequencies_cm-1": [48, 90, 95, 108, 113, 114, 127, 135, 151, 157, 161, 177, 197, 205, 207, 210, 221, 289, 297, 298, 307, 311, 316, 316, 349, 395, 402, 414, 418, 495, 496, 526, 532, 540, 572, 578, 592, 613, 632, 714, 757, 791, 791, 805, 815, 828, 838, 907, 909, 1340, 1345, 1367, 1369, 1509, 1538, 1541, 1559, 1587, 1588, 1653, 3392, 3399, 3499, 3510, 3660, 3661], "highest_polar_longitudinal_frequency_cm-1": 3675}, "structure": {"cell": {"a": 4.81, "b": 14.031, "c": 13.687, "beta": 93.44}, "sites": [["Fe", "4e", 0, 0.1142, 0.25], ["H", "8f", 0.1235, 0.1972, 0.7911], ["H", "8f", 0.1082, 0.4823, 0.8459], ["H", "8f", 0.183, 0.0608, 0.6974], ["C", "8f", 0.0337, 0.3212, 0.4826], ["C", "8f", 0.0581, 0.2459, 0.4167], ["C", "8f", 0.2046, 0.3251, 0.5683], ["O", "4e", 0, 0.8436, 0.25], ["O", "8f", 0.1064, 0.2298, 0.1565], ["O", "8f", 0.1797, 0.3831, 0.6378], ["O", "8f", 0.2138, 0.0064, 0.1818], ["Cl", "8f", 0.2271, 0.4042, 0.0395]], "relaxed_in": "r²SCAN+U+rVV10 (U = 2.5 eV on Fe)", "starting_structure": "a measured one from the Crystallography Open Database"}, "ground_state": {"method": "r²SCAN+U+rVV10", "program": "dft", "energy_above_hull_meV_per_atom": 200, "magnetic_order": "ferromagnetic", "kind_of_order_is_decided_in_this_method": false}, "notes_on_the_results": {"notes": ["Of the 3.50 that the ions add to the mean permittivity, 0.98 comes from the vibration at 84 cm⁻¹ (kinetic energy 60% O and 23% Cl) and 0.41 from that at 137 cm⁻¹ (37% O, 26% Fe, 24% Cl and 12% C). The polar vibrations' mean frequency, weighted by what each adds and taken over inverse squares, is 132 cm⁻¹. That leaves out those under 84 cm⁻¹, which together add only 0.09.", "The lowest optical vibration's kinetic energy is 52% O and 36% Fe, and the highest one's 93% H.", "Where the gap without exact exchange is narrow or closed, as it is here, HSE06's electronic permittivity can be far off.", "The structure's symmetry forbids piezoelectricity.", "For comparison, the crystal was relaxed again and calculated wholly in PBEsol, with a U of 3.5 eV on Fe, without dispersion forces. Its volume there is 5.8% larger. Its gap on the k-mesh is then 0.81 eV. That gives a mean electronic permittivity of 4.10 and a static one of 8.12, with the lowest vibration at 33 cm⁻¹. That relaxation, and any run in PBEsol with phonons or Berry phases, count in this record's times, but not in its values.", "The remaining notes are on the crystal's structure and ground state.", "Its volume ends 6% smaller than in the measured structure from which it began. The calculation leaves out thermal and zero-point expansion.", "The magnetic order is undecided, since the lowest states are too close to rank with confidence."]}, "run_times": {"this_property": ["r²SCAN+U+rVV10 finite-difference Γ-point phonons with their ground state (44 atoms, 75 k-points, spin-polarised): 3.8 h on 16 vCPUs (Intel Xeon).", "r²SCAN+U+rVV10 single point with Berry-phase polarisation, 67 runs (44 atoms, 192 k-points, spin-polarised): 77 s to 9.4 min each on 16 vCPUs, summing to 4.8 h.", "HSE06 single point (44 atoms, 24 k-points, spin-polarised): 19 min on 16 vCPUs (Intel Xeon).", "HSE06 DFPT permittivity and Born charges with their ground state (44 atoms, 24 k-points, further k-points of its own for the field's response, spin-polarised): 55 min on 32 vCPUs (Intel Xeon).", "PBEsol+U single point, 3 runs (44 atoms, spin-polarised): from 15 s (24 k-points) to 84 s (96 k-points) on 16 vCPUs (Intel Xeon), summing to 2.4 min.", "PBEsol+U search for the lowest filling of the orbitals (44 atoms, 9 k-points, spin-polarised, light settings): 89 s on 4 vCPUs (Intel Xeon).", "PBEsol+U relaxation, 3 runs (44 atoms, spin-polarised): from 33 s (48 k-points, 2 steps) to 90 s (48 k-points, 11 steps) on 16 vCPUs (Intel Xeon), summing to 3.2 min.", "PBEsol+U single point with band energies, 2 runs (44 atoms, 96 k-points, spin-polarised): 68 s (bands at 34 k-points) and 2.2 min (bands at 98 k-points) on 16 vCPUs (Intel Xeon).", "PBEsol+U DFPT Γ-point phonons, permittivity and Born charges with their ground state (44 atoms, 54 k-points, 288-point k-mesh for the field's response in a reduced basis, spin-polarised): 57 min on 32 vCPUs (Intel Xeon).", "Together these used 204 vCPU-hours."]}}